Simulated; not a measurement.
{"formula": "NbO(PO4)", "space_group": "Pna2_1", "property": "lattice thermal conductivity", "of": {"temperature_K": 600}, "method": {"name": "the phonons' Boltzmann equation with three-phonon, four-phonon and isotope scattering, and wave-like tunnelling between branches, on forces from r²SCAN", "program": "The DFT code, phono3py 4.13 and FourPhonon 1.3, with our own scripts for the force constants", "known_error": "In our tests near 300 K, some in PBEsol, crystals that were too anharmonic for this method or had imaginary modes came out at 0.3 to 4 times the measured value."}, "notes": ["An element's sites are numbered in the order in which the structure lists them.", "Wavevectors q are in the reciprocal axes of the conventional cell.", "The remaining notes are on the crystal's structure and ground state.", "The gap in r²SCAN is typically 20 to 30% too narrow, by our tests."], "caution": "Some of these results are doubtful; see the notes after them.", "structure": {"cell": {"a": 11.329, "b": 6.703, "c": 5.35}, "sites": [["Nb", "4a", 0.0624, 0.1676, 0], ["P", "4a", 0.154, 0.4716, 0.4895], ["O", "4a", 0.005, 0.017, 0.2723], ["O", "4a", 0.082, 0.6652, 0.5008], ["O", "4a", 0.1221, 0.3363, 0.7078], ["O", "4a", 0.1329, 0.3696, 0.2394], ["O", "4a", 0.2147, 0.0272, 0.0063]], "relaxed_in": "r²SCAN", "starting_structure": "a calculated one from the Materials Project"}, "values": {"conductivity_W_per_m_K": null}, "ground_state": {"method": "r²SCAN", "program": "dft", "energy_above_hull_meV_per_atom": 0, "magnetic_order": "none"}, "notes_on_the_results": {"notes": ["The conductivity isn't settled, since at 600 K the calculated widths of its phonons are on average 13.4% of their frequencies, and we trust this perturbation theory only up to 8%. Without four-phonon scattering, whose calculated rates are unsure once they are so high, the mean width would be 7.4%. The fitted force constants give no imaginary phonon.", "The solution itself came to 1.59 W/(m K), as a mean over directions. That and the figures below may be far off, and count as no values. In our tests, crystals that were too anharmonic mostly came out at 0.4 to 0.9 times their measured conductivities, but CuI at 4 times. The force constants were fitted to the forces in 70 randomly displaced supercells, with Born charges found by perturbation theory with r²SCAN.", "By direction, the solution came to 1.50 W/(m K) along a, 1.45 along b and 1.83 along c.", "The heat capacity is 2.48 MJ/(m³ K). In displacements as large as classical thermal motion's, the cubic forces are 19% of the harmonic ones. The strongest bonds set that figure, which says little of a loosely held atom. Over all the modes, most of which carry little heat, the phonons' widths are on average 13.4% of their frequencies, and would be 7.4% without four-phonon scattering. Four-phonon collisions make 35% of the scattering of those that carry the heat.", "Half of the heat is carried by phonons below 216 cm⁻¹, and nine tenths below 720, in a spectrum that reaches 1233 and whose widest gap runs from 439 to 537. Half is carried by free paths of over 0.45 nm, in modes that hold 10% of the heat capacity. Half is carried by phonons that are faster than 2.3 km/s, and half by those that live longer than 0.21 ps. These medians follow whichever modes still carry the heat, so more scattering can raise them.", "By frequency, in steps of 100 cm⁻¹ from zero, the shares of the heat are 26, 21, 16, 8, 3, 4, 11, 5 and 2%, with 3% above 900. By branch, counted from the lowest at each wavevector, the first 6 carry 2, 7, 5, 4, 4 and 3%, and the other 78 together 74%.", "These are the 8 modes with the largest shares of the heat on this mesh of 189 wavevectors, each with its number of equivalent wavevectors, its frequency, speed and lifetime, and their joint share: branch 2 at q = (0, 1/7, 1/9), ×4, 36 cm⁻¹, 3.4 km/s, 1.8 ps, 1.7%; branch 66 at q = (0, 1/7, 1/9), ×4, 632 cm⁻¹, 13 km/s, 0.10 ps, 0.9%; branch 3 at q = (0, 2/7, 4/9), ×4, 86 cm⁻¹, 4.3 km/s, 0.65 ps, 0.8%; branch 3 at q = (0, 3/7, 1/3), ×4, 79 cm⁻¹, 3.5 km/s, 0.95 ps, 0.7%; branch 5 at q = (0, 2/7, 1/9), ×4, 64 cm⁻¹, 3.5 km/s, 0.82 ps, 0.7%; branch 2 at q = (0, 0, 1/9), ×2, 31 cm⁻¹, 4.6 km/s, 0.78 ps, 0.7%; branch 2 at q = (0, 1/7, 2/9), ×4, 53 cm⁻¹, 3.5 km/s, 0.78 ps, 0.7%; branch 66 at q = (1/3, 1/7, 2/9), ×8, 655 cm⁻¹, 8.2 km/s, 0.09 ps, 0.6%. The modes nearest Γ also stand for the longer waves that the mesh misses, so their shares, and those of the lowest frequencies, depend on the mesh. The four-phonon rates are sampled at random, so the lifetime and share of a mode that is scattered mostly that way can be far off.", "It would be 23% higher without four-phonon scattering, the same with one isotope of each element, and 1% lower by relaxation times, which treat every collision as resisting the flow. Tunnelling between modes gives 77% of it, or 1.2 W/(m K), which is left out of the shares of the heat above. In grains of 100 nm, whose walls scatter every phonon, it is 1.59 W/(m K), or 100% as much. Of the heat in those grains, tunnelling aside, half is carried below 217 cm⁻¹ and nine tenths below 722, and the lowest three branches carry 15%. With the bulk crystal's tunnelling, the conductivity within such a grain is 1.50 W/(m K) along a, 1.44 along b and 1.83 along c. Tunnelling isn't calculated again for the mean values without four-phonon scattering, with one isotope of each element and in grains, but is held at 1.2 W/(m K).", "By the fitted force constants, the lowest optical mode at Γ is 45 cm⁻¹, with 73% of its kinetic energy on O (35% on O3 and 24% on O4), 16% on Nb and 11% on P; and the lowest mode of the waves that double the cell, at q = (1/2, 0, 0), is 36 cm⁻¹, with 53% of its kinetic energy on O (24% on O3 and 16% on O4), 32% on Nb and 15% on P. Under 40 cm⁻¹ the fit can be off by tens of cm⁻¹, and can hide a weak instability.", "At 600 K its phonons are strongly damped. Heat then also shifts their frequencies, which is left out, and can change the value by a third or more.", "A separate calculation of its harmonic spectrum, by frozen waves, found no imaginary mode at its own wavevectors."]}, "run_times": {"this_property": ["Drawing of randomly displaced supercells: 3 s on 4 vCPUs (AMD EPYC).", "r²SCAN single point, 70 runs: from 8 s (140 atoms, 1 k-point) to 48 s (140 atoms, 6 k-points) on 16 vCPUs, summing to 21 min.", "r²SCAN single point, 4 runs (84 atoms, 2 k-points): 22 to 24 s each on 4 vCPUs (AMD EPYC), summing to 93 s.", "r²SCAN DFPT permittivity and Born charges with their ground state (28 atoms, 40 k-points, further k-points of its own for the field's response): 68 s on 16 vCPUs (AMD EPYC).", "phono3py and FourPhonon, phonon Boltzmann transport with three-phonon scattering and randomly sampled four-phonon processes, after a fit of force constants to given forces (28 atoms, 189 three-phonon q-points): 8.0 min on 16 vCPUs (Intel Xeon).", "Together these used 8.3 vCPU-hours."]}}